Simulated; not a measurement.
{"formula": "Y3ReO7", "space_group": "C222_1", "property": "magnetic ordering temperature, exchange couplings and magnons", "method": {"name": "r²SCAN linear response, with a classical Monte Carlo", "program": "The DFT code and UppASD 6.0.2"}, "notes": ["The spins are turned slightly, with all the electrons free to relax, and the energy is mapped on E = −Σ J e·e over pairs of unit vectors, so a positive J favours parallel spins.", "The magnons are from linear spin-wave theory without anisotropy.", "The Curie–Weiss temperature is much rougher than an ordering temperature, and can have the wrong sign where couplings compete.", "A coupling's neighbours are the number of such pairs that an atom of its first site has, on average.", "With the same couplings, quantum spins S would have mean-field and Curie–Weiss temperatures (S + 1)/S times as large as these classical ones.", "The values leave out spin–orbit coupling.", "The remaining notes are on the crystal's structure and ground state.", "The magnetic orders were compared without spin–orbit coupling, which is strong on Re, and can change which is lowest.", "r²SCAN can choose the wrong magnetic order, or give one to a crystal that really has none."], "caution": "The crystal's structure or ground state is in some doubt; see the notes after the results.", "values": {"neel_temperature_K": 55, "mean_field_temperature_K": 134, "curie_weiss_temperature_K": -106, "model_keeps_the_order": true, "magnon_bandwidth_meV": 41, "fastest_magnon_speed_km_per_s": 21, "slowest_magnon_speed_km_per_s": 5.8, "mean_spins_with_what_they_induce_μB": {"Re": 1.88}, "chief_couplings": [{"pair": "Re–Re", "distance_Å": 3.7, "neighbours": 2, "spins": "opposed", "J_meV": -14.7}, {"pair": "Re–Re", "distance_Å": 6.43, "neighbours": 4, "spins": "parallel", "J_meV": 0.48}, {"pair": "Re–Re", "distance_Å": 7.4, "neighbours": 2, "spins": "parallel", "J_meV": 0.8}, {"pair": "Re–Re", "distance_Å": 7.4, "neighbours": 4, "spins": "opposed", "J_meV": -0.4}]}, "structure": {"cell": {"a": 7.478, "b": 10.467, "c": 7.395}, "sites": [["Y", "4a", 0.0379, 0, 0], ["Y", "8c", 0.2321, 0.2676, 0.7569], ["Re", "4a", 0.502, 0, 0], ["O", "4b", 0, 0.13, 0.25], ["O", "4b", 0, 0.5727, 0.25], ["O", "4b", 0, 0.8631, 0.25], ["O", "8c", 0.1748, 0.3705, 0.038], ["O", "8c", 0.2029, 0.378, 0.4762]], "relaxed_in": "r²SCAN", "starting_structure": "a calculated one from the Materials Cloud three-dimensional crystals database, as copied in the data set Massive Atomic Diversity"}, "ground_state": {"method": "r²SCAN", "program": "dft", "energy_above_hull_meV_per_atom": 24, "magnetic_order": "antiferromagnetic"}, "notes_on_the_results": {"notes": ["In this calculation it is an insulator.", "All of one atom's couplings add up to: Re +34.5 meV. In such a sum each counts as positive where it favours this order. The model fades them out between 7 and 14 Å, and each sum is of the faded ones, though the chief couplings are given whole. In the model, parallel spins lie 31 meV per spin above this order, with the structure held.", "In the model this order is stable against every small turn, so no spiral, canting or other order lies lower.", "The response is on a k-mesh of 125 points, with a smearing of 0.05 eV.", "Moments on 4d and 5d elements, here Re, often shrink when they're turned far, which this model leaves out.", "The remaining notes are on the crystal's structure and ground state.", "Without a U, the gap in r²SCAN of a compound with moments on an open d shell can be several times too narrow."]}, "run_times": {"this_property": ["r²SCAN single point (22 atoms, 60 k-points, spin-polarised, light settings): 13 s on 16 vCPUs (AMD EPYC).", "r²SCAN single point with exchange couplings (22 atoms, 5×5×5 k-mesh, spin-polarised): 4.3 min on 16 vCPUs (Intel Xeon).", "UppASD, classical Heisenberg Monte Carlo temperature scan with the model's ground state and spin waves (2 spins and 82 couplings per cell, supercells of some thousands of spins): 99 s on 2 vCPUs (AMD EPYC).", "Together these used 75 vCPU-minutes."]}}